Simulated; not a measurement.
{"formula": "TiC", "space_group": "Fm-3m", "property": "Raman spectrum", "method": {"name": "harmonic modes at Γ, from force constants by perturbation theory in r²SCAN", "program": "The DFT code, with our own scripts for the modes and their symmetries", "known_error": "In our tests on 8 metals, half of 23 measured Raman lines were met within 2.1%, but three were 13 to 15% off."}, "notes": ["The k-points can move a metal's low modes far: in our tests a denser mesh raised one by half in one metal, and made a large imaginary one real in another."], "values": {"lines_allowed_by_symmetry": 0, "strongest_line_cm-1": null, "strongest_line_percent_of_area": null, "strongest_line_efficiency_1e-9_per_cm_per_sr": 0, "total_efficiency_1e-9_per_cm_per_sr": 0, "lines": [], "optical_modes_by_where_symmetry_allows_them": {"infrared": "T1u"}}, "structure": {"cell": {"a": 4.328}, "sites": [["Ti", "4a", 0, 0, 0], ["C", "4b", 0.5, 0.5, 0.5]], "relaxed_in": "r²SCAN", "starting_structure": "a measured one from the Crystallography Open Database"}, "ground_state": {"method": "r²SCAN", "program": "dft", "energy_above_hull_meV_per_atom": 0, "magnetic_order": "none"}, "notes_on_the_results": {"notes": ["There is no first-order Raman line. Weaker scattering by pairs of phonons isn't calculated.", "A separate calculation of its harmonic spectrum, by frozen waves, found no imaginary mode at its own wavevectors."]}, "run_times": {"this_property": ["r²SCAN DFPT Γ-point phonons with their ground state (2 atoms, 21×21×21 k-mesh): 12 s on 16 vCPUs (Intel Xeon)."]}}